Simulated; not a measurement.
{"formula": "Nb8Fe2PdSb4", "space_group": "I-42m", "property": "Mössbauer parameters", "of": {"nucleus": "121Sb"}, "method": {"name": "r²SCAN", "program": "dft", "known_error": "In our tests its isomer shifts missed 16 measured ones by 0.5 mm/s on average, and its quadrupole couplings missed 83 measured ones of various elements, three of them Sb's, by 10% in the median."}, "notes": ["The parameters are for atoms at rest. Velocities are for the γ ray of 37.13 keV. The coupling is eQVzz, for the ground level's tabulated quadrupole moment Q of −543 mb (Stone, IAEA, INDC(NDS)-0833, 2021).", "The hyperfine field rests on the calculated magnetic order, leaves out its orbital and dipolar parts, and isn't given as a value. At Sb in Pd₂MnSb it was 15% too large (Phys. Rev. C 13, OSTI 7362589).", "The isomer shift is against InSb, from the density at the nucleus by a straight line that is fitted to the measured shifts of 16 sites. In our tests that line put InSb itself at +0.47 mm/s, and not at zero. How well it ranks similar crystals hasn't been tested.", "Spin–orbit coupling is left out, which can move the gradients at and beside Sb. In our tests it moved some heavy elements' by next to nothing, and Bi's in Bi₂Se₃ by over half.", "The gradients are those of the magnetic state, whose order, uneven filling of the orbitals or slight distortion can give a site a gradient or an asymmetry that the structure's symmetry forbids.", "The remaining notes are on the crystal's structure and ground state.", "r²SCAN puts the magnetic metals Cr, Fe and Co too low in energy beside many of their compounds, so one that has been made can seem unstable, most of all where that element is among its competing phases.", "r²SCAN can give a metal moments that are too large, or that the real one lacks, and can choose the wrong order."], "caution": "The crystal's structure or ground state is in some doubt; see the notes after the results.", "structure": {"cell": {"a": 10.552, "c": 4.961}, "sites": [["Nb", "16j", 0.0819, 0.2944, 0.2432], ["Fe", "4c", 0, 0.5, 0], ["Pd", "2a", 0, 0, 0], ["Sb", "8i", 0.1508, 0.1508, 0.7255]], "relaxed_in": "r²SCAN", "starting_structure": "a calculated one from the Alexandria database"}, "values": {"sites": {"Sb": {"isomer_shift_mm_per_s": 2.26, "quadrupole_coupling_mm_per_s": -2.16, "Vzz_1e21_V_per_m2": 4.93, "asymmetry": 0.19, "Vzz_axis": "at 64° to its shortest bond (to Pd)", "contact_hyperfine_field_T": null}}}, "ground_state": {"method": "r²SCAN", "program": "dft", "energy_above_hull_meV_per_atom": 56, "magnetic_order": "antiferromagnetic"}, "notes_on_the_results": {"notes": ["At Sb the calculation gives a contact hyperfine field of zero.", "By Löwdin's projections, Sb's valence shell holds 1.45 s and 3.60 p electrons, of which the p orbital along the axis of Vzz holds 1.20 electrons, and the two across it 1.20 each on average. These counts move charge from anions to cations, so they compare only between sites with like neighbours, and to about 0.03 electron. In our tests an imbalance of under 0.2 electron followed the gradient poorly. In a few test crystals an s electron was worth about −19 mm/s of shift, and a p electron +1.", "The remaining notes are on the crystal's structure and ground state.", "Against the structure on which the magnetic orders were first compared, the lowest one's relaxation strains the crystal by up to 1.4%."]}, "run_times": {"this_property": ["r²SCAN single point with electric field gradients, 2 runs (15 atoms, spin-polarised): 2.2 min (320 k-points) and 4.3 min (648 k-points) on 16 vCPUs (Intel Xeon).", "r²SCAN single point (15 atoms, 320 k-points, spin-polarised): 3.0 min on 16 vCPUs (Intel Xeon).", "Together these used 2.5 vCPU-hours."]}}